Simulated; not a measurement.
{"formula": "CsEuW2O8", "space_group": "C2/c", "property": "electric field gradients and quadrupole couplings", "method": {"name": "r²SCAN", "program": "dft", "known_error": "In our tests on 74 crystals, none a known magnet or with a U, 83 quadrupole couplings lay typically 10% from the measured ones, but small ones can be far off, and in four salts with nearly degenerate d orbitals Fe's Mössbauer splittings were mostly 1.6 to 3 times too large."}, "notes": ["The gradients are for atoms at rest. Vzz is the tensor's principal value of largest size. A coupling is the size of eQVzz/h, for the isotope's tabulated quadrupole moment Q (Stone, IAEA, INDC(NDS)-0833, 2021). A site's number counts its element's sites in the structure's order.", "Spin–orbit coupling is left out, which can move the gradients at and beside Eu and W. In our tests it moved some heavy elements' by next to nothing, and Bi's in Bi₂Se₃ by over half.", "We haven't compared a gradient at W with measurement, so the known error doesn't cover it.", "The gradients are those of the magnetic state, whose order, uneven filling of the orbitals or slight distortion can give a site a gradient or an asymmetry that the structure's symmetry forbids. Where it makes a site's atoms differ, the largest is given. An NQR line leaves out the hyperfine field of that order, which would split it.", "The remaining notes are on the crystal's structure and ground state.", "r²SCAN puts Eu's filled 4f levels too high, which narrows the gap of a compound of divalent Eu or closes it, and its volume can be 5% too small. It also binds trivalent Eu too weakly, by about 0.6 eV for each Eu atom beyond its usual error, in our test against measurement.", "Beside the open 4f shell of trivalent Ce, Eu or Yb, the gap in r²SCAN usually opens at the 4f levels, and was 4 to 8 times too narrow in our tests on five oxides.", "r²SCAN can choose the wrong magnetic order, or give one to a crystal that really has none."], "caution": "Some of these results are doubtful; see the notes after them.", "values": {"sites": {"Cs": {"Vzz_1e21_V_per_m2": 4.25, "asymmetry": 0.5, "isotope": "133Cs", "quadrupole_coupling_size_MHz": 0.352, "highest_NQR_line_MHz": 0.074}, "Eu": {"Vzz_1e21_V_per_m2": null}, "W": {"Vzz_1e21_V_per_m2": 30.3, "asymmetry": 0.75}, "O1": {"Vzz_1e21_V_per_m2": -2.97, "asymmetry": 0.32, "Vzz_axis": "at 88° to its shortest bond (to W)", "isotope": "17O", "quadrupole_coupling_size_MHz": 1.84, "highest_NQR_line_MHz": 0.54}, "O2": {"Vzz_1e21_V_per_m2": -2.28, "asymmetry": 0.27, "Vzz_axis": "at 69° to its shortest bond (to W)", "isotope": "17O", "quadrupole_coupling_size_MHz": 1.41, "highest_NQR_line_MHz": 0.417}, "O3": {"Vzz_1e21_V_per_m2": 2.92, "asymmetry": 0.44, "Vzz_axis": "along c", "isotope": "17O", "quadrupole_coupling_size_MHz": 1.81, "highest_NQR_line_MHz": 0.524}, "O4": {"Vzz_1e21_V_per_m2": -2.87, "asymmetry": 0.64, "Vzz_axis": "at 55° to its shortest bond (to W)", "isotope": "17O", "quadrupole_coupling_size_MHz": 1.78, "highest_NQR_line_MHz": 0.499}}}, "structure": {"cell": {"a": 10.793, "b": 10.719, "c": 7.663, "beta": 130.19}, "sites": [["Cs", "4e", 0, 0.196, 0.25], ["Eu", "4e", 0, 0.7721, 0.25], ["W", "8f", 0.1916, 0.4974, 0.7272], ["O", "8f", 0.024, 0.3946, 0.9717], ["O", "8f", 0.1355, 0.0773, 0.7029], ["O", "8f", 0.1847, 0.4338, 0.4313], ["O", "8f", 0.2292, 0.1558, 0.1367]], "relaxed_in": "r²SCAN", "starting_structure": "a calculated one from the Materials Project"}, "ground_state": {"method": "r²SCAN", "program": "dft", "energy_above_hull_meV_per_atom": 0, "magnetic_order": "antiferromagnetic"}, "notes_on_the_results": {"notes": ["In 10²¹ V/m², Vzz comes out as −10.7 (asymmetry 0.90) at Eu. That isn't given as a value, since the f shell isn't half full, and this calculation can't be relied on for which of its orbitals are filled.", "By Löwdin's projections, O1's p orbital along the axis of Vzz holds 1.70 electrons, and the two across it 1.63 each on average; O3's p orbital along the axis of Vzz holds 1.57 electrons, and the two across it 1.62 each on average; O4's p orbital along the axis of Vzz holds 1.67 electrons, and the two across it 1.59 each on average. These counts move charge from anions to cations, so they compare only between sites with like neighbours, and to about 0.03 electron. In our tests an imbalance of under 0.2 electron followed the gradient poorly.", "Where the asymmetry is near 1, Vzz's sign and axis say little.", "The remaining notes are on the crystal's structure and ground state.", "Learned potentials relaxed some other structures of this formula and put them higher, and DFT didn't calculate them, so one may still be lower.", "Its Eu has a moment of about 6 μB, which marks it as trivalent, or nearly so. The real trivalent ion has no moment in its ground state, since its orbital moment, which is left out here, cancels its spin. r²SCAN also puts its one empty majority-spin 4f level at or just above the Fermi level, which closes any real gap or makes it far too narrow."]}, "run_times": {"this_property": ["r²SCAN single point with electric field gradients, with its SCF unconverged (48 atoms, 64 k-points, spin-polarised): 10 min on 16 vCPUs (Intel Xeon).", "r²SCAN single point with electric field gradients (48 atoms, 64 k-points, spin-polarised): 7.2 min on 32 vCPUs (Intel Xeon).", "r²SCAN single point, with its SCF unconverged (48 atoms, 64 k-points, spin-polarised): 11 min on 16 vCPUs (Intel Xeon).", "r²SCAN single point (48 atoms, 64 k-points, spin-polarised): 7.8 min on 32 vCPUs (AMD EPYC).", "Together these used 14 vCPU-hours."]}}